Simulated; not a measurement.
{"formula": "NaVO2F2", "space_group": "P2_1", "property": "lattice thermal conductivity", "of": {"temperature_K": 600}, "method": {"name": "the phonons' Boltzmann equation with three-phonon, four-phonon and isotope scattering, and wave-like tunnelling between branches, on forces from r²SCAN", "program": "The DFT code, phono3py 4.13 and FourPhonon 1.3, with our own scripts for the force constants", "known_error": "In our tests near 300 K, some in PBEsol, crystals that were too anharmonic for this method or had imaginary modes came out at 0.3 to 4 times the measured value."}, "notes": ["An element's sites are numbered in the order in which the structure lists them.", "Wavevectors q are in the reciprocal axes of the conventional cell.", "The remaining notes are on the crystal's structure and ground state.", "In a chromate or an alkali metal's vanadate, the gap in r²SCAN can be too wide, as four were by 15 to 23% in our tests."], "caution": "Some of these results are doubtful; see the notes after them.", "structure": {"cell": {"a": 6.38, "b": 3.532, "c": 7.151, "beta": 109.55}, "sites": [["Na", "2a", 0.1294, 0, 0.2143], ["V", "2a", 0.3638, 0.0394, 0.7854], ["O", "2a", 0.2162, 0.0427, 0.5582], ["O", "2a", 0.4065, 0.5116, 0.8598], ["F", "2a", 0.1237, 0.9988, 0.8873], ["F", "2a", 0.3587, 0.4985, 0.2423]], "relaxed_in": "r²SCAN", "starting_structure": "a measured one from the Crystallography Open Database"}, "values": {"conductivity_W_per_m_K": null}, "ground_state": {"method": "r²SCAN", "program": "dft", "energy_above_hull_meV_per_atom": 0, "magnetic_order": "none"}, "notes_on_the_results": {"notes": ["The conductivity isn't settled, since at 600 K the calculated widths of its phonons are on average 12.7% of their frequencies, and we trust this perturbation theory only up to 8%. Without four-phonon scattering, whose calculated rates are unsure once they are so high, the mean width would be 7.6%. The fitted force constants give no imaginary phonon.", "The solution itself came to 1.72 W/(m K), as a mean over directions. That and the figures below may be far off, and count as no values. In our tests, crystals that were too anharmonic mostly came out at 0.4 to 0.9 times their measured conductivities, but CuI at 4 times. The force constants were fitted to the forces in 142 randomly displaced supercells, with Born charges found by perturbation theory with r²SCAN.", "By direction, the solution came to 1.31 W/(m K) along a, 2.78 along b and 1.10 along c, and its principal values are 1.07, 1.31 and 2.78. The lowest lies 1° from the normal to a and b.", "The heat capacity is 3.03 MJ/(m³ K). In displacements as large as classical thermal motion's, the cubic forces are 24% of the harmonic ones. The strongest bonds set that figure, which says little of a loosely held atom. Over all the modes, most of which carry little heat, the phonons' widths are on average 12.7% of their frequencies, and would be 7.6% without four-phonon scattering. Four-phonon collisions make 27% of the scattering of those that carry the heat.", "Half of the heat is carried by phonons below 147 cm⁻¹, and nine tenths below 758, in a spectrum that reaches 1091 and whose widest gap runs from 893 to 1032. Half is carried by free paths of over 1.2 nm, in modes that hold 3.1% of the heat capacity. Half is carried by phonons that are faster than 2.9 km/s, and half by those that live longer than 0.27 ps. These medians follow whichever modes still carry the heat, so more scattering can raise them. Those figures are of the mean over directions. In the worst one, half of the heat is carried by modes that hold 0.44% of the heat capacity, and the carriers' velocities have a median component that way of 1.9 km/s, and their lifetimes a median of 0.88 ps. In the best, those are 2.1%, 3.0 km/s and 0.18 ps.", "By frequency, in steps of 100 cm⁻¹ from zero, the shares of the heat are 43, 14, 5, 7, 2, 3, 7 and 15%, with 4% above 800. By branch, counted from the lowest at each wavevector, the first 6 carry 16, 13, 10, 4, 2 and 2%, and the other 30 together 53%.", "These are the 8 modes with the largest shares of the heat on this mesh of 735 wavevectors, each with its number of equivalent wavevectors, its frequency, speed and lifetime, and their joint share: branch 3 at q = (1/7, 0, 0), ×2, 41 cm⁻¹, 5.0 km/s, 4.1 ps, 1.5%; branch 1 at q = (1/7, 0, 0), ×2, 18 cm⁻¹, 2.9 km/s, 12 ps, 1.5%; branch 3 at q = (1/7, 0, −1/7), ×2, 39 cm⁻¹, 4.6 km/s, 4.3 ps, 1.4%; branch 1 at q = (0, 0, 1/7), ×2, 9 cm⁻¹, 2.2 km/s, 21 ps, 1.3%; branch 3 at q = (0, 1/15, 1/7), ×4, 46 cm⁻¹, 4.8 km/s, 2.1 ps, 1.1%; branch 2 at q = (1/7, 1/15, 0), ×4, 31 cm⁻¹, 3.0 km/s, 5.1 ps, 1.1%; branch 3 at q = (0, 1/15, 0), ×2, 43 cm⁻¹, 6.0 km/s, 2.3 ps, 1.0%; branch 1 at q = (0, 1/15, 1/7), ×4, 26 cm⁻¹, 3.7 km/s, 2.8 ps, 0.9%. The modes nearest Γ also stand for the longer waves that the mesh misses, so their shares, and those of the lowest frequencies, depend on the mesh. The four-phonon rates are sampled at random, so the lifetime and share of a mode that is scattered mostly that way can be far off.", "It would be 34% higher without four-phonon scattering, the same with one isotope of each element, and 1% lower by relaxation times, which treat every collision as resisting the flow. Tunnelling between modes gives 41% of it, or 0.71 W/(m K), which is left out of the shares of the heat above. Our own correction for the longest sound waves, which phono3py's mesh samples poorly, gives 5% of the conductivity. In grains of 100 nm, whose walls scatter every phonon, it is 1.67 W/(m K), or 97% as much. That includes 0.71 W/(m K) of tunnelling, which was calculated again with the walls' scattering added to the modes' widths. Of the heat in those grains, tunnelling aside, half is carried below 165 cm⁻¹ and nine tenths below 768, and the lowest three branches carry 37%. With tunnelling, the conductivity within such a grain is 1.26 W/(m K) along a, 2.74 along b and 1.06 along c. Tunnelling isn't calculated again for the mean values without four-phonon scattering and with one isotope of each element, but is held at 0.71 W/(m K).", "By the fitted force constants, the lowest optical mode at Γ is 74 cm⁻¹, moving the atoms mostly along a, with 30% of its kinetic energy on V, 30% on F (23% on F2), 23% on O (19% on O1) and 17% on Na; and the lowest mode of the waves that double the cell, at q = (0, 0, 1/2), is 29 cm⁻¹, moving the atoms mostly along b, with 33% of its kinetic energy on V, 29% on F (15% on F1 and 14% on F2), 19% on O (11% on O2) and 19% on Na. Under 40 cm⁻¹ the fit can be off by tens of cm⁻¹, and can hide a weak instability. A mode can be low because its atoms are heavy, so these shares needn't show which atom is held most loosely.", "At 600 K its phonons are strongly damped. Heat then also shifts their frequencies, which is left out, and can change the value by a third or more.", "A separate calculation of its harmonic spectrum, by frozen waves, found no imaginary mode at its own wavevectors."]}, "run_times": {"this_property": ["Drawing of randomly displaced supercells: 3 s on 4 vCPUs (AMD EPYC).", "r²SCAN single point, 110 runs: from 11 s (36 atoms, 2×2×2 k-mesh) to 29 s (48 atoms, 2×2×2 k-mesh) on 4 vCPUs (AMD EPYC), summing to 33 min.", "r²SCAN single point, 36 runs: from 8 s (60 atoms, 8 k-points) to 16 s (60 atoms, 2×2×2 k-mesh) on 16 vCPUs, summing to 6.5 min.", "r²SCAN DFPT permittivity and Born charges with their ground state (12 atoms, 60 k-points, further k-points of its own for the field's response): 14 s on 16 vCPUs (AMD EPYC).", "phono3py and FourPhonon, phonon Boltzmann transport with three-phonon scattering and randomly sampled four-phonon processes, after a fit of force constants to given forces (12 atoms, 735 three-phonon q-points): 9.4 min on 16 vCPUs (AMD EPYC).", "Together these used 6.5 vCPU-hours."]}}